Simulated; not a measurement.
{"material": "amorphous Si₉₂Ta₈ oxide", "family": "silicate, aluminate and oxynitride glasses", "design": {"Al": 0, "Mg": 0, "Sr": 0, "La": 0, "Y": 0, "Sc": 0, "Ta": 8, "Ti": 0, "nitrogen": 0}, "nominal_atomic_percent": {"Si": 30.26, "Ta": 2.63, "O": 67.11}, "method": "A learned potential (a NEP fitted to r²SCAN) cooled 16 melts of about 400 atoms from 4112 K at 7 K/ps in LAMMPS. Anions were kept from pairing in the melts, and any percentage of N in the name is of the anions. The densities and neighbours are the potential's, at 300 K, over the 16 that stayed amorphous. The mean coordination counts the anions around a cation, which lie within 2.1 Å of Si and 2.6 Å of Ta. The neighbours are counted in the same way. The rest are means over small cells, which the potential quenched faster. r²SCAN in the DFT code relaxed the atoms without spin, in a cell whose volume the potential had set, and HSE06 was run on the result. A gap lies between a cell's highest filled and lowest empty levels at Γ, so tail and defect states count. The formation energy is from the elements' crystals and O₂ and N₂ molecules, with no correction. The quench is many orders of magnitude faster than any real melt's, and the glass has no hydrogen or pores, so a deposited film may be denser or lighter. This composition may crystallise or unmix when it is really melted.", "check_against_measurements": {"summary": "This method's density was compared with 56 measurements on bulk silicate, aluminate and oxynitride glasses, of which 23 were new after the potential's last refit. It was 4% low on average and 11% low at worst, in the only glass with Ta, and a change between two glasses was off by 3.7% (root mean square). Only one glass had Ti, and every one with nitrogen also had Mg, Sr, Sc, Y or La. The number density is the same quantity over the known mean mass, so it has the same errors. No deposited film was compared, and nor was any gap, formation energy or coordination number.", "properties": {"density": {"bar": "met", "least_change_taken_as_resolved": "8%"}, "number density": {"bar": "met", "least_change_taken_as_resolved": "8%"}}}, "density_g_per_cm3": {"mean": 2.589, "standard_error": 0.015}, "atoms_per_nm3": {"mean": 65.0, "standard_error": 0.297}, "mean_coordination": {"mean": 4.082, "standard_error": 0.004}, "formation_energy_ev_per_atom": {"mean": -2.912, "standard_error": 0.007}, "r2scan_gap_ev": {"mean": 4.842, "standard_error": 0.16}, "hse06_gap_ev": {"mean": 6.054, "standard_error": 0.154}, "each_glass_density_g_per_cm3": [2.584, 2.63, 2.614, 2.542, 2.527, 2.62, 2.516, 2.6, 2.636, 2.673, 2.642, 2.674, 2.458, 2.63, 2.538, 2.546], "neighbours": {"Si": {"O": {"number": 4.002, "distance_angstrom": 1.624}}, "Ta": {"O": {"number": 5.006, "distance_angstrom": 1.941}}}, "small_cells": {"asked": 6, "relaxed": 6, "with_hse06": 6, "whose_relaxation_ended_early": 0, "with_crystalline_order": 0}, "run_times": ["a learned potential's quench at 7 K/ps in LAMMPS, 4 melts to a run, 4 runs (398 to 402 atoms): 3,990 to 4,940 s each on 4 vCPUs (AMD EPYC).", "a learned potential's quench of 6 small cells in LAMMPS (79 atoms): 240 s on 4 vCPUs (AMD EPYC).", "r²SCAN relaxation, 6 runs (79 atoms): 26 to 91 s each on 16 vCPUs (AMD EPYC, Intel Xeon).", "r²SCAN single point, 6 runs (79 atoms): 6 to 10 s each on 16 vCPUs (AMD EPYC).", "HSE06 single point, 6 runs (79 atoms): 16 to 27 s each on 16 vCPUs (AMD EPYC, Intel Xeon)."]}